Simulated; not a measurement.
{"formula": "Ba2SrZr2O7", "space_group": "I4/mmm", "property": "band gap", "method": {"name": "HSE06, without phonons or spin–orbit coupling, but for the values that name the coupling", "program": "dft"}, "notes": ["Coordinates of k are in the reciprocal axes of the conventional cell."], "values": {"band_gap_eV": 4.77, "gap_type": "indirect", "valence_top_at": "zone-boundary point k = (0.5, 0.5, 0)", "conduction_bottom_at": "Γ", "least_direct_gap_eV": 4.98, "least_direct_gap_at": "Γ", "band_gap_with_spin_orbit_eV": 4.77}, "structure": {"cell": {"a": 4.175, "c": 21.731}, "sites": [["Ba", "4e", 0, 0, 0.1855], ["Sr", "2a", 0, 0, 0], ["Zr", "4e", 0, 0, 0.4044], ["O", "2b", 0, 0, 0.5], ["O", "4e", 0, 0, 0.3072], ["O", "8g", 0, 0.5, 0.0933]], "relaxed_in": "r²SCAN", "starting_structure": "a calculated one from the Alexandria database"}, "ground_state": {"method": "r²SCAN", "program": "dft", "energy_above_hull_meV_per_atom": 42, "band_gap_eV": 3.81, "magnetic_order": "none"}, "notes_on_the_results": {"notes": ["Spin–orbit coupling doesn't change the gap in r²SCAN on this structure, and so is taken not to change HSE06's."], "on_the_method": {"known_error": "In our tests on crystals other than halides to which it gave 4 to 6 eV, HSE06 missed 14 measured band gaps by 0.4 eV on average, nearly always too narrow, and 28 edges of absorption by as much, either way."}}, "run_times": {"this_property": ["HSE06 single point with band energies (12 atoms, 25 k-points, bands at 6 k-points): 11 s on 16 vCPUs (AMD EPYC).", "r²SCAN+SOC single point with band energies (12 atoms, 64 k-points, with a search for the band edges over many further k-points): 20 s on 16 vCPUs (AMD EPYC).", "Together these used 8.3 vCPU-minutes.", "Of these, the runs added for a study of the band edges with spin–orbit coupling (methods run: r²SCAN+SOC) used 5.3 vCPU-minutes.", "A calculation may also rest on runs that weren't added for it."]}}